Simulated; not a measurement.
{"formula": "CaZrTi2O7", "space_group": "C2", "property": "effective masses", "method": {"name": "r²SCAN without spin–orbit coupling or phonons, as the bare bands' conductivity masses, averaged over each edge's carriers at 300 K", "program": "The DFT code and BoltzTraP2 26.3.1"}, "notes": ["A carrier's mass is the harmonic mean over directions.", "The distance to the next band is the least at one k-point, among the states within 0.1 eV of the edge.", "Coordinates of k are in the reciprocal axes of the conventional cell.", "The remaining notes are on the crystal's structure and ground state.", "In a wide-gap oxide of Ti, V, Nb, Ta, Mo or W, the gap in r²SCAN is typically 0 to 15% below the measured edge of absorption, by our tests."], "caution": "Some of these results are doubtful; see the notes after them.", "structure": {"cell": {"a": 6.694, "b": 9.111, "c": 5.161, "beta": 100.73}, "sites": [["Ca", "2a", 0, 0, 0], ["Zr", "2a", 0, 0.6177, 0], ["Ti", "4c", 0.2448, 0.3016, 0.4041], ["O", "2b", 0, 0.2728, 0.5], ["O", "4c", 0.079, 0.7988, 0.2736], ["O", "4c", 0.2043, 0.4734, 0.2134], ["O", "4c", 0.245, 0.6413, 0.8006]], "relaxed_in": "r²SCAN", "starting_structure": "a calculated one from the Open Quantum Materials Database"}, "values": {"electron_mass_mₑ": 5.3, "electron_masses_by_direction_mₑ": {"at 12° from [101]": 4.8, "at 3° from [10−1]": 5.6, "along b": 5.8}, "electron_density_of_states_mass_mₑ": 7.3, "effective_density_of_conduction_states_at_300_K_per_cm3": 4.9e+20, "conduction_bottom_at": "near k = (0.09, 0, −0.3)", "distance_to_the_next_conduction_band_eV": 0.05, "hole_mass_mₑ": 2.9, "hole_masses_by_direction_mₑ": {"at 6° from [101]": 1.6, "along b": 4.6, "at 9° from [10−1]": 5.3}, "hole_density_of_states_mass_mₑ": 3.5, "effective_density_of_valence_states_at_300_K_per_cm3": 1.7e+20, "valence_top_at": "zone-boundary point k = (0, 1, 0)", "distance_to_the_next_valence_band_eV": 0.2}, "ground_state": {"method": "r²SCAN", "program": "dft", "energy_above_hull_meV_per_atom": 58, "magnetic_order": "none"}, "notes_on_the_results": {"notes": ["The remaining notes are on the crystal's structure and ground state.", "The crystal lies 58 meV per atom above another structure of this formula, one from the Materials Project in space group P-1."], "on_the_method": {"known_error": "We have no test on bands as narrow as its electrons', whose masses depend strongly on the functional, and whose real carriers often hop as small polarons, while in our tests the holes' masses of nine semiconductors were 13% off HSE06's."}}, "run_times": {"this_property": ["r²SCAN single point with band energies, 3 runs (11 atoms, 64 k-points): from 9 s (bands at 1 k-point) to 27 s (bands at 109 k-points) on 4 vCPUs (AMD EPYC), summing to 60 s.", "r²SCAN single point with band energies, 3 runs (11 atoms, 64 k-points): from 15 s (bands at 294 k-points) to 21 s (bands at 320 k-points) on 16 vCPUs (AMD EPYC), summing to 54 s.", "BoltzTraP2, band interpolation and Boltzmann transport (11 atoms, 6 bands, 462 irreducible k-points): 8 s on 4 vCPUs (Intel Xeon).", "Together these used 19 vCPU-minutes."]}}